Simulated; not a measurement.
{"material": "amorphous Hf₀.₈Al₀.₂O₁.₉ on Ge", "family": "amorphous insulators on silicon, germanium and other cubic channels", "design": {"channel": "Ge", "host": "Hf", "guest": "Al", "share": 0.2, "nitrogen": 0}, "what": "one periodic stack of amorphous Hf₀.₈Al₀.₂O₁.₉ and Ge(001), with two interfaces", "formula": "Al8Hf32Ge88O92", "method": "A stack is periodic, with two abrupt interfaces on Ge(001), and has no native oxide, interlayer, hydrogen or fixed charge. The insulator has just enough extra anions to take the electrons of the faces' cut bonds. The insulator was melted and quenched between the faces by the learned potential PET-MAD, with every mass set to 25 u, under restraints that keep the channel whole, its back bonds free of anions, the anions apart and the film unpolarised. Then r²SCAN relaxed it for up to about eight steps at one k-point, with the channel's inner planes held, and lined up the two sides by the potentials at their atoms. The insulator's edges are medians over 6 cells of the glass alone, which PET-MAD quenched and r²SCAN relaxed. They are from PBE0 with 1/ε∞ of exact exchange, in one snapshot of PET-MAD's zero-point and 300 K vibrations. The channel's edges are HSE06's at r²SCAN's lattice, with the valence edge raised as spin–orbit coupling raises r²SCAN's. The code is our DFT code, but for the channel's lattice and spin–orbit shift and the glass's ε∞, which are VASP's.", "check_against_measurements": {"summary": "This method failed its check, against internal photoemission from one group on 12 channels and photoemission from seven groups on silicon. Between channels, a change in the insulator's conduction edge over the channel's valence edge was 0.68 eV off (root mean square), where 0.5 was allowed and predicting no change gives 0.70. A change of insulator was 0.69 eV off for electrons, against 0.64, and 0.87 for holes, against 0.92. Without silica, both were about twice as far off as predicting no change. Against internal photoemission, the conduction edges of insulators other than silica lay 0.5 eV too low on silicon, on average, and 0.5 eV too high on germanium. Barriers for holes were 0.7 eV too high on average, and Al₂O₃'s and HfO₂'s on silicon 0.9 to 2.3 eV too high. Nine of the alloy channels weren't compared, SiGe among them. The channel's gap, which the barrier for electrons subtracts, is unchecked, as are the density, the permittivity and the bonds.", "properties": {}}, "caveats": ["The potential feels no long-range field, and it sets where the ions near the interface end up, and so the interface's dipole. Melting eight pairs again in r²SCAN moved their mean barriers by up to 0.7 eV, and the standard errors leave that out.", "A stack has a gap if r²SCAN gives it over 0.3 eV at its one k-point. The others are averaged in, and the mean is unsound if they are the majority.", "By our own rule, a cell is partly crystallised if its cations' strongest Bragg peak is over half a perfect crystal's. Glassy ones have 0.15 to 0.4 of it, and some lie between.", "The hybrid's gaps of these glasses can miss those of real films by about 2 eV either way. Silica's is 9.9 eV against a measured 8.9 (Afanas'ev and Stesmans, 2000)."], "against_photoemission": "This very pair wasn't compared. In the check's HfO₂ on Ge, the insulator's conduction edge over the channel's valence edge is 0.52 eV above one group's measured value, and the barrier for holes is within 0.1 eV of what follows from that group's gap of the insulator. This design may miss by another amount.", "this_stack": {"electron_barrier_ev": 2.829, "hole_barrier_ev": 2.943, "r2scan_gap_at_one_k_point_ev": 0.709}, "mean_of_all_stacks": {"electron_barrier_ev": 2.818, "hole_barrier_ev": 2.953, "percent_with_a_gap": 90.0}, "partly_crystallised": false, "strongest_bragg_peak_of_the_cations": 0.274, "mean_atom_of_the_channel_faces": {"bonds_to_insulator_anions": 2.0, "bonds_to_insulator_cations": 0.062, "bonds_along_the_face": 0.0, "share_with_under_four_bonds": 0.0}, "largest_force_left_ev_angstrom": 0.069, "quench_ps": 13.8, "structure_from_learned_potential": {"lattice_angstrom": [[11.361, 0.0, 0.0], [0.0, 11.361, 0.0], [0.0, 0.0, 29.255]], "sites_fractional": [["Ge", 0.0067, 0.9978, 0.489], ["Ge", 0.2186, 0.1975, 0.491], ["Ge", 0.9802, 0.4771, 0.4982], ["Ge", 0.2692, 0.7702, 0.4879], ["Ge", 0.4999, 0.9652, 0.4945], ["Ge", 0.7773, 0.26, 0.486], ["Ge", 0.5143, 0.4979, 0.4748], ["Ge", 0.7224, 0.7077, 0.4864], ["Ge", 0.1258, 0.3679, 0.4464], ["Ge", 0.3826, 0.1127, 0.444], ["Ge", 0.1249, 0.8709, 0.4389], ["Ge", 0.372, 0.6259, 0.4372], ["Ge", 0.6407, 0.3668, 0.4336], ["Ge", 0.8799, 0.1178, 0.4383], ["Ge", 0.627, 0.8642, 0.4389], ["Ge", 0.8784, 0.6108, 0.4409], ["Ge", 0.0017, 0.2505, 0.3912], ["Ge", 0.2519, 0.9981, 0.3907], ["Ge", 0.9977, 0.746, 0.3915], ["Ge", 0.2457, 0.4951, 0.3921], ["Ge", 0.4987, 0.2454, 0.3913], ["Ge", 0.7496, 0.9968, 0.3908], ["Ge", 0.4975, 0.7481, 0.3885], ["Ge", 0.7544, 0.4997, 0.3872], ["Ge", 0.125, 0.125, 0.3398], ["Ge", 0.375, 0.375, 0.3398], ["Ge", 0.125, 0.625, 0.3398], ["Ge", 0.375, 0.875, 0.3398], ["Ge", 0.625, 0.125, 0.3398], ["Ge", 0.875, 0.375, 0.3398], ["Ge", 0.625, 0.625, 0.3398], ["Ge", 0.875, 0.875, 0.3398], ["Ge", 0.0, 0.0, 0.2912], ["Ge", 0.25, 0.25, 0.2912], ["Ge", 0.0, 0.5, 0.2912], ["Ge", 0.25, 0.75, 0.2912], ["Ge", 0.5, 0.0, 0.2912], ["Ge", 0.75, 0.25, 0.2912], ["Ge", 0.5, 0.5, 0.2912], ["Ge", 0.75, 0.75, 0.2912], ["Ge", 0.125, 0.375, 0.2427], ["Ge", 0.375, 0.125, 0.2427], ["Ge", 0.125, 0.875, 0.2427], ["Ge", 0.375, 0.625, 0.2427], ["Ge", 0.625, 0.375, 0.2427], ["Ge", 0.875, 0.125, 0.2427], ["Ge", 0.625, 0.875, 0.2427], ["Ge", 0.875, 0.625, 0.2427], ["Ge", 0.0, 0.25, 0.1942], ["Ge", 0.25, 0.0, 0.1942], ["Ge", 0.0, 0.75, 0.1942], ["Ge", 0.25, 0.5, 0.1942], ["Ge", 0.5, 0.25, 0.1942], ["Ge", 0.75, 0.0, 0.1942], ["Ge", 0.5, 0.75, 0.1942], ["Ge", 0.75, 0.5, 0.1942], ["Ge", 0.125, 0.125, 0.1456], ["Ge", 0.375, 0.375, 0.1456], ["Ge", 0.125, 0.625, 0.1456], ["Ge", 0.375, 0.875, 0.1456], ["Ge", 0.625, 0.125, 0.1456], ["Ge", 0.875, 0.375, 0.1456], ["Ge", 0.625, 0.625, 0.1456], ["Ge", 0.875, 0.875, 0.1456], ["Ge", 0.0069, 0.9983, 0.0961], ["Ge", 0.2474, 0.2478, 0.0976], ["Ge", 0.0046, 0.5002, 0.0963], ["Ge", 0.242, 0.7531, 0.0955], ["Ge", 0.4888, 0.0143, 0.0987], ["Ge", 0.7496, 0.2514, 0.0992], ["Ge", 0.4922, 0.5083, 0.0967], ["Ge", 0.7437, 0.7565, 0.0988], ["Ge", 0.1343, 0.3727, 0.0479], ["Ge", 0.3618, 0.1268, 0.046], ["Ge", 0.1254, 0.8772, 0.0413], ["Ge", 0.3609, 0.6281, 0.0467], ["Ge", 0.6183, 0.3746, 0.0541], ["Ge", 0.8838, 0.1341, 0.0537], ["Ge", 0.6154, 0.8908, 0.0559], ["Ge", 0.8745, 0.6349, 0.0535], ["Ge", 0.9921, 0.2638, 0.0014], ["Ge", 0.2798, 0.973, 0.9915], ["Ge", 0.959, 0.7816, 0.9981], ["Ge", 0.233, 0.5084, 0.9938], ["Ge", 0.4779, 0.2763, 0.0057], ["Ge", 0.7584, 0.0044, 0.0117], ["Ge", 0.4898, 0.7698, 0.0103], ["Ge", 0.7619, 0.4887, 0.0107], ["Al", 0.4344, 0.4647, 0.923], ["O", 0.9243, 0.7785, 0.6324], ["Hf", 0.8219, 0.9465, 0.9116], ["O", 0.4911, 0.6144, 0.9112], ["Hf", 0.0504, 0.4029, 0.7242], ["O", 0.9474, 0.1094, 0.8745], ["O", 0.0165, 0.443, 0.8944], ["O", 0.4892, 0.9248, 0.7641], ["O", 0.8263, 0.6805, 0.795], ["O", 0.9923, 0.0582, 0.6836], ["O", 0.4126, 0.0777, 0.6186], ["Hf", 0.9898, 0.6627, 0.7814], ["O", 0.2499, 0.4935, 0.5619], ["Hf", 0.9537, 0.2841, 0.8549], ["O", 0.1508, 0.0516, 0.7738], ["O", 0.1545, 0.6567, 0.6323], ["O", 0.6138, 0.2086, 0.6225], ["O", 0.452, 0.9159, 0.8757], ["Hf", 0.9877, 0.5967, 0.6163], ["O", 0.3526, 0.3843, 0.8797], ["O", 0.0808, 0.5607, 0.9871], ["Hf", 0.1989, 0.4824, 0.8673], ["O", 0.2216, 0.7268, 0.5412], ["O", 0.8212, 0.2987, 0.6248], ["Hf", 0.3919, 0.7308, 0.8658], ["O", 0.8198, 0.8743, 0.7042], ["Al", 0.4563, 0.3113, 0.8456], ["O", 0.3334, 0.7635, 0.7291], ["O", 0.3504, 0.553, 0.6581], ["O", 0.9987, 0.8619, 0.7686], ["O", 0.4133, 0.4022, 0.9795], ["O", 0.5739, 0.3805, 0.9081], ["O", 0.185, 0.1385, 0.8667], ["O", 0.0449, 0.207, 0.95], ["O", 0.8919, 0.3929, 0.9887], ["O", 0.2302, 0.0249, 0.9375], ["O", 0.9854, 0.4713, 0.664], ["O", 0.1532, 0.2587, 0.7356], ["O", 0.6065, 0.6049, 0.5076], ["Al", 0.3147, 0.1918, 0.6011], ["O", 0.1934, 0.5026, 0.731], ["O", 0.8906, 0.2941, 0.7112], ["O", 0.6687, 0.8017, 0.6205], ["O", 0.2641, 0.5219, 0.934], ["Hf", 0.3083, 0.9413, 0.7551], ["O", 0.397, 0.3277, 0.6075], ["O", 0.626, 0.7729, 0.7198], ["O", 0.3963, 0.8715, 0.9793], ["O", 0.7165, 0.5986, 0.874], ["Hf", 0.2821, 0.9743, 0.8665], ["O", 0.723, 0.19, 0.5342], ["O", 0.1124, 0.0965, 0.5143], ["O", 0.72, 0.1273, 0.7012], ["Hf", 0.8279, 0.8674, 0.583], ["O", 0.8363, 0.8794, 0.9858], ["O", 0.0572, 0.6993, 0.715], ["O", 0.9628, 0.7157, 0.9401], ["O", 0.8866, 0.3561, 0.5102], ["Hf", 0.6538, 0.1908, 0.9146], ["O", 0.2403, 0.7967, 0.9003], ["O", 0.4026, 0.7889, 0.6129], ["O", 0.5632, 0.9808, 0.6766], ["O", 0.7092, 0.8022, 0.9085], ["Hf", 0.2234, 0.206, 0.8004], ["Hf", 0.9822, 0.0161, 0.8063], ["Al", 0.7052, 0.2778, 0.5827], ["Al", 0.4593, 0.4442, 0.6424], ["O", 0.6802, 0.418, 0.5612], ["O", 0.8097, 0.0197, 0.6129], ["O", 0.5682, 0.398, 0.8189], ["Hf", 0.699, 0.4293, 0.8619], ["O", 0.1077, 0.9364, 0.8503], ["O", 0.3789, 0.3003, 0.7923], ["Hf", 0.5463, 0.0245, 0.8275], ["O", 0.8017, 0.5848, 0.6237], ["O", 0.9898, 0.5433, 0.5531], ["O", 0.4805, 0.5581, 0.7453], ["O", 0.7606, 0.7255, 0.5451], ["O", 0.3751, 0.8767, 0.506], ["O", 0.566, 0.9591, 0.5493], ["O", 0.3569, 0.0677, 0.8131], ["O", 0.6748, 0.904, 0.8042], ["Hf", 0.6755, 0.9647, 0.7362], ["Hf", 0.3075, 0.639, 0.5911], ["O", 0.6147, 0.4827, 0.6496], ["O", 0.8009, 0.5841, 0.711], ["Hf", 0.6487, 0.5711, 0.581], ["Al", 0.3532, 0.388, 0.5537], ["Hf", 0.17, 0.1121, 0.6945], ["O", 0.283, 0.2407, 0.5444], ["O", 0.4454, 0.3909, 0.5075], ["Hf", 0.9513, 0.5322, 0.9447], ["O", 0.5196, 0.1803, 0.8664], ["O", 0.5414, 0.7168, 0.8243], ["Hf", 0.0068, 0.8709, 0.7009], ["O", 0.6799, 0.3603, 0.7325], ["O", 0.0632, 0.6565, 0.8457], ["Hf", 0.515, 0.912, 0.6126], ["O", 0.6212, 0.1282, 0.7777], ["O", 0.6042, 0.6919, 0.9846], ["O", 0.7588, 0.0781, 0.9577], ["O", 0.0037, 0.9458, 0.9307], ["Hf", 0.849, 0.1434, 0.6566], ["O", 0.3422, 0.0898, 0.7147], ["O", 0.983, 0.4901, 0.7747], ["O", 0.5524, 0.182, 0.9689], ["Hf", 0.5119, 0.1528, 0.6694], ["Hf", 0.7282, 0.763, 0.8377], ["Hf", 0.7548, 0.7247, 0.6761], ["O", 0.4727, 0.5492, 0.5868], ["Hf", 0.4922, 0.7291, 0.7581], ["Hf", 0.7783, 0.4361, 0.6769], ["O", 0.8095, 0.3398, 0.8176], ["Hf", 0.2331, 0.6393, 0.6962], ["O", 0.1338, 0.3446, 0.8317], ["O", 0.4604, 0.324, 0.6908], ["O", 0.8317, 0.0433, 0.7699], ["Hf", 0.0665, 0.7995, 0.8873], ["O", 0.9708, 0.2001, 0.7952], ["O", 0.8879, 0.8661, 0.8546], ["Al", 0.0797, 0.0836, 0.9133], ["O", 0.1924, 0.1793, 0.6351], ["O", 0.7922, 0.3035, 0.9002], ["O", 0.1764, 0.9258, 0.7005], ["O", 0.6924, 0.0437, 0.8769], ["Al", 0.6486, 0.6584, 0.9281], ["O", 0.3028, 0.5973, 0.84], ["O", 0.7647, 0.5519, 0.954], ["O", 0.9322, 0.9212, 0.5332], ["Hf", 0.7879, 0.2201, 0.7626], ["O", 0.3058, 0.8398, 0.8149], ["Hf", 0.5098, 0.3923, 0.7505]]}, "structure_after_r2scan": {"lattice_angstrom": [[11.361, 0.0, 0.0], [0.0, 11.361, 0.0], [0.0, 0.0, 29.255]], "sites_fractional": [["Ge", 0.0109, 0.003, 0.484], ["Ge", 0.2222, 0.2075, 0.4862], ["Ge", 0.9808, 0.4785, 0.4936], ["Ge", 0.2681, 0.7737, 0.4837], ["Ge", 0.496, 0.9713, 0.4884], ["Ge", 0.7766, 0.2616, 0.4828], ["Ge", 0.5157, 0.4997, 0.4716], ["Ge", 0.7224, 0.7116, 0.4824], ["Ge", 0.1273, 0.3729, 0.4441], ["Ge", 0.3834, 0.1203, 0.4412], ["Ge", 0.1254, 0.8721, 0.4356], ["Ge", 0.3732, 0.6276, 0.4361], ["Ge", 0.6422, 0.3701, 0.4316], ["Ge", 0.8791, 0.1202, 0.4361], ["Ge", 0.627, 0.8673, 0.4367], ["Ge", 0.8782, 0.6137, 0.4392], ["Ge", 0.0026, 0.2527, 0.3897], ["Ge", 0.254, 0.0006, 0.3891], ["Ge", 0.9976, 0.7471, 0.3893], ["Ge", 0.2476, 0.4974, 0.3903], ["Ge", 0.5006, 0.2487, 0.3892], ["Ge", 0.7507, 0.9979, 0.3887], ["Ge", 0.4985, 0.7491, 0.3872], ["Ge", 0.7563, 0.5017, 0.3855], ["Ge", 0.125, 0.125, 0.3398], ["Ge", 0.375, 0.375, 0.3398], ["Ge", 0.125, 0.625, 0.3398], ["Ge", 0.375, 0.875, 0.3398], ["Ge", 0.625, 0.125, 0.3398], ["Ge", 0.875, 0.375, 0.3398], ["Ge", 0.625, 0.625, 0.3398], ["Ge", 0.875, 0.875, 0.3398], ["Ge", 0.0, 0.0, 0.2912], ["Ge", 0.25, 0.25, 0.2912], ["Ge", 0.0, 0.5, 0.2912], ["Ge", 0.25, 0.75, 0.2912], ["Ge", 0.5, 0.0, 0.2912], ["Ge", 0.75, 0.25, 0.2912], ["Ge", 0.5, 0.5, 0.2912], ["Ge", 0.75, 0.75, 0.2912], ["Ge", 0.125, 0.375, 0.2427], ["Ge", 0.375, 0.125, 0.2427], ["Ge", 0.125, 0.875, 0.2427], ["Ge", 0.375, 0.625, 0.2427], ["Ge", 0.625, 0.375, 0.2427], ["Ge", 0.875, 0.125, 0.2427], ["Ge", 0.625, 0.875, 0.2427], ["Ge", 0.875, 0.625, 0.2427], ["Ge", 0.0, 0.25, 0.1942], ["Ge", 0.25, 0.0, 0.1942], ["Ge", 0.0, 0.75, 0.1942], ["Ge", 0.25, 0.5, 0.1942], ["Ge", 0.5, 0.25, 0.1942], ["Ge", 0.75, 0.0, 0.1942], ["Ge", 0.5, 0.75, 0.1942], ["Ge", 0.75, 0.5, 0.1942], ["Ge", 0.125, 0.125, 0.1456], ["Ge", 0.375, 0.375, 0.1456], ["Ge", 0.125, 0.625, 0.1456], ["Ge", 0.375, 0.875, 0.1456], ["Ge", 0.625, 0.125, 0.1456], ["Ge", 0.875, 0.375, 0.1456], ["Ge", 0.625, 0.625, 0.1456], ["Ge", 0.875, 0.875, 0.1456], ["Ge", 0.0054, 0.9995, 0.0954], ["Ge", 0.2465, 0.2478, 0.0969], ["Ge", 0.0037, 0.5008, 0.0954], ["Ge", 0.2417, 0.7521, 0.0945], ["Ge", 0.4902, 0.0126, 0.0981], ["Ge", 0.7491, 0.2518, 0.0984], ["Ge", 0.4928, 0.5066, 0.0957], ["Ge", 0.744, 0.7564, 0.098], ["Ge", 0.1312, 0.3716, 0.046], ["Ge", 0.3616, 0.1251, 0.0448], ["Ge", 0.1227, 0.8768, 0.0394], ["Ge", 0.3612, 0.6267, 0.0447], ["Ge", 0.6168, 0.3714, 0.051], ["Ge", 0.8802, 0.1324, 0.0512], ["Ge", 0.6142, 0.888, 0.0534], ["Ge", 0.8718, 0.6323, 0.0507], ["Ge", 0.9893, 0.2622, 0.9989], ["Ge", 0.2772, 0.9722, 0.9889], ["Ge", 0.9557, 0.7784, 0.9958], ["Ge", 0.2318, 0.507, 0.9917], ["Ge", 0.476, 0.2716, 0.0025], ["Ge", 0.7568, 0.0009, 0.0089], ["Ge", 0.4863, 0.7704, 0.0071], ["Ge", 0.7601, 0.4857, 0.0078], ["Al", 0.4299, 0.4611, 0.9199], ["O", 0.9266, 0.7791, 0.6278], ["Hf", 0.8189, 0.9432, 0.9082], ["O", 0.4885, 0.6091, 0.9063], ["Hf", 0.0512, 0.4036, 0.7191], ["O", 0.9457, 0.1069, 0.8708], ["O", 0.0112, 0.4435, 0.8913], ["O", 0.4872, 0.925, 0.7585], ["O", 0.8229, 0.6784, 0.7905], ["O", 0.9942, 0.0559, 0.6796], ["O", 0.4027, 0.0798, 0.612], ["Hf", 0.9878, 0.6666, 0.7785], ["O", 0.2517, 0.5009, 0.5516], ["Hf", 0.9507, 0.2825, 0.8522], ["O", 0.1487, 0.0519, 0.7693], ["O", 0.1535, 0.6555, 0.6266], ["O", 0.6043, 0.2136, 0.619], ["O", 0.451, 0.9132, 0.8699], ["Hf", 0.9844, 0.5972, 0.6117], ["O", 0.3491, 0.3828, 0.8756], ["O", 0.0801, 0.5569, 0.9827], ["Hf", 0.1956, 0.4806, 0.8649], ["O", 0.2208, 0.737, 0.5377], ["O", 0.816, 0.3015, 0.6209], ["Hf", 0.3901, 0.7268, 0.8612], ["O", 0.82, 0.8736, 0.6997], ["Al", 0.4573, 0.3119, 0.8428], ["O", 0.3343, 0.762, 0.7241], ["O", 0.353, 0.5601, 0.652], ["O", 0.9965, 0.861, 0.7649], ["O", 0.4104, 0.3968, 0.9759], ["O", 0.5672, 0.3741, 0.9023], ["O", 0.1804, 0.1342, 0.8628], ["O", 0.0387, 0.2074, 0.9463], ["O", 0.8893, 0.3907, 0.9852], ["O", 0.2277, 0.0238, 0.9345], ["O", 0.9818, 0.4718, 0.6591], ["O", 0.1519, 0.2585, 0.7323], ["O", 0.607, 0.6088, 0.5041], ["Al", 0.3041, 0.1968, 0.5958], ["O", 0.198, 0.4974, 0.7214], ["O", 0.8927, 0.2953, 0.7071], ["O", 0.6731, 0.8127, 0.6148], ["O", 0.2639, 0.5196, 0.9313], ["Hf", 0.3065, 0.9389, 0.7513], ["O", 0.3878, 0.3296, 0.6054], ["O", 0.6209, 0.775, 0.7117], ["O", 0.3925, 0.8708, 0.9754], ["O", 0.7134, 0.5958, 0.8697], ["Hf", 0.2803, 0.9716, 0.8632], ["O", 0.7219, 0.1913, 0.5309], ["O", 0.1166, 0.1041, 0.5073], ["O", 0.7335, 0.1241, 0.697], ["Hf", 0.8339, 0.8721, 0.5787], ["O", 0.8342, 0.8766, 0.9821], ["O", 0.0592, 0.6995, 0.7112], ["O", 0.9605, 0.7141, 0.9376], ["O", 0.8913, 0.3543, 0.5039], ["Hf", 0.6481, 0.1849, 0.9104], ["O", 0.2401, 0.7949, 0.8962], ["O", 0.4148, 0.7848, 0.6028], ["O", 0.5626, 0.9901, 0.671], ["O", 0.7061, 0.7991, 0.9039], ["Hf", 0.2218, 0.206, 0.7972], ["Hf", 0.9814, 0.0151, 0.8036], ["Al", 0.6998, 0.2773, 0.5797], ["Al", 0.4559, 0.4432, 0.6401], ["O", 0.6814, 0.4175, 0.5554], ["O", 0.814, 0.0264, 0.6071], ["O", 0.5695, 0.3959, 0.8146], ["Hf", 0.6975, 0.4263, 0.8586], ["O", 0.108, 0.9302, 0.8455], ["O", 0.3784, 0.2986, 0.7891], ["Hf", 0.5445, 0.0217, 0.8222], ["O", 0.7983, 0.5877, 0.6176], ["O", 0.9901, 0.5454, 0.5484], ["O", 0.4846, 0.5577, 0.7403], ["O", 0.7637, 0.7347, 0.5399], ["O", 0.3657, 0.8906, 0.4967], ["O", 0.5598, 0.9654, 0.5435], ["O", 0.3529, 0.0644, 0.8087], ["O", 0.6729, 0.8996, 0.798], ["Hf", 0.6758, 0.9667, 0.7309], ["Hf", 0.3048, 0.64, 0.5855], ["O", 0.6116, 0.4848, 0.6438], ["O", 0.7986, 0.5861, 0.7051], ["Hf", 0.6452, 0.5671, 0.5768], ["Al", 0.364, 0.3999, 0.5511], ["Hf", 0.1685, 0.1125, 0.6912], ["O", 0.2828, 0.2499, 0.5397], ["O", 0.4466, 0.3873, 0.5018], ["Hf", 0.9474, 0.5304, 0.9423], ["O", 0.518, 0.1767, 0.8605], ["O", 0.5388, 0.7149, 0.8192], ["Hf", 0.0065, 0.8708, 0.6974], ["O", 0.6785, 0.358, 0.7273], ["O", 0.0586, 0.6574, 0.8427], ["Hf", 0.5186, 0.915, 0.6067], ["O", 0.6217, 0.1252, 0.7718], ["O", 0.5974, 0.6936, 0.9791], ["O", 0.7511, 0.0726, 0.9543], ["O", 0.0024, 0.9445, 0.9264], ["Hf", 0.8556, 0.1462, 0.6519], ["O", 0.3411, 0.0902, 0.7095], ["O", 0.9891, 0.4952, 0.7688], ["O", 0.5417, 0.1775, 0.9631], ["Hf", 0.4948, 0.1541, 0.6636], ["Hf", 0.7255, 0.7615, 0.8335], ["Hf", 0.7531, 0.7273, 0.6705], ["O", 0.4666, 0.5335, 0.5786], ["Hf", 0.4929, 0.7296, 0.7528], ["Hf", 0.7759, 0.4351, 0.6733], ["O", 0.8102, 0.3424, 0.8136], ["Hf", 0.2318, 0.6406, 0.6909], ["O", 0.1316, 0.3439, 0.8285], ["O", 0.4561, 0.3282, 0.6875], ["O", 0.8326, 0.0416, 0.767], ["Hf", 0.0661, 0.7983, 0.8849], ["O", 0.9694, 0.1997, 0.7923], ["O", 0.8848, 0.8649, 0.8508], ["Al", 0.0776, 0.083, 0.9106], ["O", 0.1847, 0.1831, 0.6316], ["O", 0.7871, 0.2964, 0.8956], ["O", 0.177, 0.9249, 0.6965], ["O", 0.6904, 0.0393, 0.8722], ["Al", 0.645, 0.6557, 0.9238], ["O", 0.2978, 0.5946, 0.8359], ["O", 0.758, 0.5463, 0.9503], ["O", 0.9389, 0.9271, 0.529], ["Hf", 0.7906, 0.2182, 0.7585], ["O", 0.3043, 0.8362, 0.8101], ["Hf", 0.5091, 0.3918, 0.7475]]}, "definitions": "The barrier for holes is the channel's valence edge less the insulator's, and that for electrons is the insulator's conduction edge less the channel's. By our own rule, the glass's valence edge passes over one filled level for every 20 anions, which in oxides usually puts it 0.2 to 0.7 eV under the highest, and with nitrogen can put it further. Its conduction edge passes over up to as many empty levels that are spread over fewer than ten atoms.", "run_times": ["r²SCAN and HSE06 on the channel's crystal in our DFT code (8 atoms): 44 s on 16 vCPUs (Intel Xeon).", "melt, quench and vibrations of the glass with PET-MAD, 6 runs (116 atoms): 1,861 to 2,797 s each on 4 vCPUs (AMD EPYC).", "r²SCAN relaxation of the glass in our DFT code, 6 runs (116 atoms): 190 to 754 s each on 16 vCPUs (AMD EPYC, Intel Xeon).", "levels of the glass in our DFT code, once with HSE06 and twice with dielectric-dependent PBE0, 6 runs (116 atoms): 586 to 992 s each on 16 vCPUs (AMD EPYC, Intel Xeon).", "melt and quench of the insulator on the channel with PET-MAD, 10 runs (220 atoms): 719 to 1,246 s each on 16 vCPUs (AMD EPYC, Intel Xeon).", "r²SCAN relaxation of the stack in our DFT code, 10 runs (220 atoms): 280 to 566 s each on 16 vCPUs (AMD EPYC, Intel Xeon)."]}